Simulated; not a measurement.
{"formula": "NaTl3F6", "space_group": "Fm-3m", "property": "orbital make-up of the electronic states", "method": {"name": "r²SCAN, with Löwdin's projections of the states", "program": "our DFT code", "known_error": "In our tests on 61 crystals, our DFT code and VASP agreed within 0.05 eV on a centre and 1 point on a share nine times in ten, but another choice of orbitals often changes a share by 10 to 60% of itself, and typically moves a centre by 0.1 eV, or by 0.3 for an early metal's d and 0.7 for a metal's p."}, "notes": ["Our DFT code projects the states on free atoms' orbitals, made orthogonal by Löwdin's method, and our own script averages over energy, so counts and shares are approximate.", "A shell's centre is the mean energy of the middle 80% of its filled states, over all its element's atoms, and its marks are the means around their 10% and 90% points. Its count includes its share of the bonds, so a formally empty shell has one too.", "What a shell has below the lowest energy that is counted, as in the 2s bands of N, O and F, is left out, so its count can be short.", "Energies are from the valence-band top, and states are counted down to −12 eV, or −17 for Tl 6s. A shell may have gaps between its marks, so its centre is a mean and needn't be a level. Weight in a distant band can pull a mark far out, and the centre too.", "The shares of the highest filled and the lowest empty state are means over any states that are degenerate with them. Those within 0.3 eV can differ, since a flatter band nearby can outweigh that state.", "The rest of the states lies in shells that aren't named, such as most elements' outer s, or in no orbital, as between the atoms. Most metals' empty p shells aren't projected on, so their neighbours' counts and shares take in part of that weight.", "These states are calculated without spin–orbit coupling, which would split Tl 6p.", "The remaining notes are on the crystal's structure and ground state.", "The gap of a halide in r²SCAN is typically 25 to 35% too narrow, by our tests."], "structure": {"cell": {"a": 8.773}, "sites": [["Na", "4a", 0, 0, 0], ["Tl", "4b", 0.5, 0.5, 0.5], ["Tl", "8c", 0.25, 0.25, 0.25], ["F", "24e", 0.2537, 0, 0]], "relaxed_in": "r²SCAN", "starting_structure": "a calculated one from the Materials Project"}, "values": {"filled_shells": {"Tl 6s": {"electrons_per_atom": 1.4, "centre_eV": -2.07, "lower_mark_eV": -4.7, "upper_mark_eV": -0.1}, "Tl 6p": {"electrons_per_atom": 0.5, "centre_eV": -2.6, "lower_mark_eV": -3.5, "upper_mark_eV": -1.6}, "F 2p": {"electrons_per_atom": 5.6, "centre_eV": -1.8, "lower_mark_eV": -3.5, "upper_mark_eV": -0.8}}, "shares_within_0.3_eV_of_the_valence_band_top_percent": {"F 2p": 49, "Tl 6s": 49, "Tl 6p": 1, "the rest": 1}, "shares_within_0.3_eV_of_the_conduction_band_bottom_percent": {"Tl 6s": 36, "F 2p": 30, "Tl 6p": 27, "the rest": 7}, "shares_of_the_highest_filled_state_percent": {"Tl 6s": 54, "F 2p": 45, "the rest": 1}, "shares_of_the_lowest_empty_state_percent": {"Tl 6p": 38, "Tl 6s": 27, "F 2p": 26, "the rest": 9}}, "ground_state": {"method": "r²SCAN", "program": "our DFT code", "energy_above_hull_meV_per_atom": 0, "magnetic_order": "none"}, "run_times": {"this_property": ["Our DFT code, r²SCAN single point with density of states (10 atoms, 5×5×5 k-mesh, 11×11×11 k-mesh for the density of states): 8 s on 16 vCPUs (Intel Xeon)."]}}